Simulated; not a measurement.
{"formula": "K3Cu2CoF9", "space_group": "P4/mmm", "property": "orbital make-up of the electronic states", "method": {"name": "r²SCAN+U (U = 3 eV on Cu and 2.3 eV on Co), with Löwdin's projections of the states", "program": "our DFT code", "known_error": "In our tests on eleven compounds of Cr to Ni, VASP's U, which acts on other orbitals than our DFT code's, gave the d states 1 to 9 points more of the valence edge, in one made the lowest empty state another band's, and moved the d states' centre up by up to 0.4 eV and the anion's p down by up to 0.6 in the five where those were compared, while another choice of orbitals often changes a share by 10 to 60% of itself."}, "notes": ["Our DFT code projects the states on free atoms' orbitals, made orthogonal by Löwdin's method, and our own script averages over energy, so counts and shares are approximate.", "A shell's centre is the mean energy of the middle 80% of its filled states, over all its element's atoms, and its marks are the means around their 10% and 90% points. Its count includes its share of the bonds, so a formally empty shell has one too.", "What a shell has below the lowest energy that is counted, as in the 2s bands of N, O and F, is left out, so its count can be short.", "Energies are from the valence-band top, and states are counted down to −12 eV, or −17 for K 3p. A shell may have gaps between its marks, so its centre is a mean and needn't be a level. Weight in a distant band can pull a mark far out, and the centre too.", "The U lowers the filled states of the shell that it acts on and raises the empty ones, so these figures depend on its size.", "The shares of the highest filled and the lowest empty state are means over any states that are degenerate with them. Those within 0.3 eV can differ, since a flatter band nearby can outweigh that state.", "The rest of the states lies in shells that aren't named, such as most elements' outer s, or in no orbital, as between the atoms. Most metals' empty p shells aren't projected on, so their neighbours' counts and shares take in part of that weight.", "The remaining notes are on the crystal's structure and ground state.", "In our tests on five chlorides and bromides, the gap in r²SCAN with a U was up to 1.5 eV too narrow. We have tested no fluoride, whose gap may be several eV too narrow.", "r²SCAN+U can choose the wrong magnetic order, or give one to a crystal that really has none.", "Where Cu is beyond divalent, the gap and the moments can be false: r²SCAN with a U gave both to LaCuO₃, whose films are paramagnetic metals (Wang et al., arXiv:2504.07369, 2025)."], "caution": "The crystal's structure or ground state is in some doubt; see the notes after the results.", "values": {"filled_shells": {"K 3p": {"electrons_per_atom": 6.0, "centre_eV": -11.73, "lower_mark_eV": -11.9, "upper_mark_eV": -11.6}, "Cu 3d": {"electrons_per_atom": 9.1, "centre_eV": -3.84, "lower_mark_eV": -6.0, "upper_mark_eV": -1.6}, "Co 3d": {"electrons_per_atom": 7.1, "centre_eV": -2.6, "lower_mark_eV": -5.7, "upper_mark_eV": -0.5}, "F 2p": {"electrons_per_atom": 5.8, "centre_eV": -3.79, "lower_mark_eV": -5.8, "upper_mark_eV": -2.3}}, "shares_within_0.3_eV_of_the_valence_band_top_percent": {"F 2p": 50, "Cu 3d": 49, "the rest": 1}, "shares_within_0.3_eV_of_the_conduction_band_bottom_percent": {"Cu 3d": 81, "F 2p": 14, "the rest": 4}, "shares_of_the_highest_filled_state_percent": {"F 2p": 51, "Cu 3d": 48, "the rest": 1}, "shares_of_the_lowest_empty_state_percent": {"Cu 3d": 84, "F 2p": 9, "the rest": 7}}, "structure": {"cell": {"a": 4.11, "c": 11.703}, "sites": [["K", "1a", 0, 0, 0], ["K", "2g", 0, 0, 0.3259], ["Cu", "2h", 0.5, 0.5, 0.164], ["Co", "1d", 0.5, 0.5, 0.5], ["F", "1c", 0.5, 0.5, 0], ["F", "2e", 0, 0.5, 0.5], ["F", "2h", 0.5, 0.5, 0.3272], ["F", "4i", 0, 0.5, 0.1642]], "relaxed_in": "r²SCAN+U (U = 3 eV on Cu and 2.3 eV on Co)", "starting_structure": "a calculated one, made by putting other elements into a structure from the Materials Project or the Crystallography Open Database and relaxing it with the learned potential PET-OMat"}, "ground_state": {"method": "r²SCAN+U", "program": "our DFT code", "energy_above_hull_meV_per_atom": 19, "magnetic_order": "antiferromagnetic"}, "notes_on_the_results": {"notes": ["The highest energy at which K 3p holds most of the states is −11.49 eV, and the next band begins 3.95 eV above that.", "The remaining notes are on the crystal's structure and ground state.", "The electrons with a U may settle in several states, and this is the lowest that a search found in this cell."]}, "run_times": {"this_property": ["Our DFT code, r²SCAN+U single point with density of states (30 atoms, 5×5×5 k-mesh, 10×10×10 k-mesh for the density of states, spin-polarised): 8.1 min on 16 vCPUs (Intel Xeon)."]}}